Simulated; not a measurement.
{"formula": "Na2MgPaTe4", "space_group": "P2/m", "property": "relaxed structure and formation energy", "method": {"name": "r²SCAN+rVV10", "program": "dft", "known_error": "On compounds of Pa to Cm in our tests, with or without rVV10, it missed over 50 measured formation enthalpies by 0.07 to 0.08 eV per atom and 147 volumes by 2.2% on average. Its competing phases and elements may have used any of our builds. Put on one zero, their energies agreed within 0.13 meV per atom in nine of ten, but about one magnetic run in fifty ended in another state."}, "notes": ["A learned potential took the relaxation's first steps, and DFT finished it. No distortion of lower symmetry was looked for, except any that an order of spins or orbitals brings, so the crystal may be unstable against one.", "In our tests the cohesive energies of Th to Cm missed by up to 1 eV per atom.", "A label such as Na1 counts that element's sites, in the structure's order.", "The formation energy is relative to bcc Na, hcp Mg, tetragonal Pa and trigonal Te.", "A partly filled 5f shell has several states in r²SCAN, and a calculation can end in one that is up to 0.1 eV per atom above the lowest, with another gap and another ranking of the magnetic orders.", "The moments on protactinium are the spins alone, without the orbital moment, which opposes the spin and is usually as large or larger. The real moments on protactinium, and their order, may be quite different, or they may vanish.", "Protactinium has no stable isotope, so this crystal is radioactive.", "With moments on an open 5f shell, the gap in r²SCAN+rVV10 was typically one to two thirds of HSE06's in our tests, both without spin–orbit coupling, which may narrow them.", "r²SCAN+rVV10 can choose the wrong magnetic order, or give one to a crystal that really has none."], "structure": {"cell": {"a": 7.515, "b": 4.404, "c": 7.837, "beta": 108.95}, "sites": [["Na", "1a", 0, 0, 0], ["Na", "1e", 0.5, 0.5, 0], ["Mg", "1f", 0, 0.5, 0.5], ["Pa", "1g", 0.5, 0, 0.5], ["Te", "2m", 0.2344, 0, 0.7249], ["Te", "2n", 0.2503, 0.5, 0.2614]], "relaxed_in": "r²SCAN+rVV10", "before_relaxation": {"source": "a calculated one from the Alexandria database", "space_group": "P2/m", "cell": {"a": 7.576, "b": 4.384, "c": 7.978, "beta": 108.72}, "sites": [["Na", "1a", 0, 0, 0], ["Na", "1e", 0.5, 0.5, 0], ["Mg", "1f", 0, 0.5, 0.5], ["Pa", "1g", 0.5, 0, 0.5], ["Te", "2m", 0.2341, 0, 0.7206], ["Te", "2n", 0.2536, 0.5, 0.2643]]}}, "values": {"formation_energy_eV_per_atom": -1.108, "cohesive_energy_eV_per_atom": 3.73, "band_gap_eV": 0.74, "gap_is_direct": true, "least_direct_gap_eV": 0.74, "density_g_per_cm3": 5.49, "volume_Å3_per_atom": 30.67, "magnetic_order": "antiferromagnetic", "kind_of_order_is_decided_in_this_method": true, "net_moment_μB_per_formula_unit": 0.0, "dimensions_of_bonding": 3, "is_polar": false, "nearest_neighbours_Å": {"Mg–Te": 3.01, "Pa–Te": 3.06, "Na–Te": 3.18}, "neighbours": {"Na1": "6 Te (4 at 3.18 and 2 at 3.20 Å) [NaTe₆ octahedron, angles 85 to 95°]", "Na2": "6 Te (2 at 3.20 and 4 at 3.27 Å) [NaTe₆ octahedron, angles 85 to 95°]", "Mg": "6 Te (4 at 3.01 and 2 at 3.05 Å) [MgTe₆ octahedron, angles 86 to 94°]", "Pa": "6 Te (2 at 3.06 and 4 at 3.10 Å) [PaTe₆ octahedron]", "Te1": "2 Mg at 3.01 Å, 1 Pa at 3.06 Å and 3 Na (1 at 3.20 and 2 at 3.27 Å)", "Te2": "1 Mg at 3.05 Å, 2 Pa at 3.10 Å and 3 Na (2 at 3.18 and 1 at 3.20 Å)"}}, "notes_on_the_results": {"notes": ["Through its 6 Te, Na1 shares edges with 6 Na, 4 Mg and 2 Pa, and corners with 6 Pa. Through its 6 Te, Na2 shares edges with 6 Na, 2 Mg and 4 Pa, and corners with 6 Mg. Through its 6 Te, Mg shares edges with 6 Na, 2 Mg and 4 Pa, and corners with 6 Na. Through its 6 Te, Pa shares edges with 6 Na, 4 Mg and 2 Pa, and corners with 6 Na.", "No energy above the hull was calculated in this method.", "Its gap is called direct or indirect in the zone of the magnetic cell, which is twice as large as the crystal's primitive cell and folds its bands. Spin–orbit coupling, which is left out, splits the 5f bands of protactinium, and may change the band gap markedly.", "The f electrons can settle in several states here, and a plain start needn't reach the lowest. So after a first relaxation and search of the magnetic orders, the DFT code searched for it, on coarse settings and with no symmetry imposed. The r²SCAN+rVV10 structure and order were then found again, starting from that search's orbitals. A lower state may still exist, as in a larger cell. Each search of the orbitals was also tried with a negligible U, of 10⁻⁶ eV, which can change where it ends. The crystal isn't compared with competing phases, since their orbitals weren't searched in that way. The ground state wasn't run with spin–orbit coupling, since such a run can't be started from chosen orbitals here."]}, "run_times": {"relaxation_and_ground_state": ["The learned potential PET-MAD, first guess at the structure, which DFT may not use (8 atoms): 8 s on 4 vCPUs (AMD EPYC).", "r²SCAN+rVV10 single point, 2 runs (8 atoms): 14 s (36 k-points, spin-polarised) and 22 s (200 k-points, light settings) on 4 vCPUs (Intel Xeon).", "r²SCAN+rVV10 single point, 18 runs (spin-polarised): from 11 s (8 atoms, 200 k-points, light settings) to 2.6 min (32 atoms, 63 k-points, light settings) on 16 vCPUs (Intel Xeon), summing to 11 min.", "r²SCAN+rVV10 relaxation (8 atoms, 144 k-points, spin-polarised, 5 steps): 42 s on 16 vCPUs (Intel Xeon).", "r²SCAN+rVV10 search for the lowest filling of the orbitals, 6 runs (spin-polarised, light settings): from 14 s (8 atoms, 12 k-points) to 7.1 min (16 atoms, 6 k-points) on 8 vCPUs (Intel Xeon), summing to 12 min.", "r²SCAN+rVV10 single point, 18 runs: from 22 s (8 atoms, 80 k-points, spin-polarised, light settings) to 2.9 min (16 atoms, 90 k-points, spin-polarised) on 8 vCPUs (Intel Xeon), summing to 22 min.", "r²SCAN+rVV10 single point, 2 runs (spin-polarised): 57 s (8 atoms, 80 k-points) and 2.8 min (16 atoms, 40 k-points) on 4 vCPUs (Intel Xeon).", "r²SCAN+rVV10 relaxation (8 atoms, 80 k-points, spin-polarised, 6 steps): 4.5 min on 8 vCPUs (Intel Xeon).", "r²SCAN+rVV10 single point with band energies (16 atoms, 90 k-points, bands at 102 k-points, spin-polarised): 4.7 min on 16 vCPUs (Intel Xeon).", "r²SCAN+rVV10 single point with band energies, 2 runs (16 atoms, 90 k-points, spin-polarised): 11 min (bands at 46 k-points) and 12 min (bands at 22 k-points) on 4 vCPUs (Intel Xeon).", "Together these used 11 vCPU-hours."]}}